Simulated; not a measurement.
{"what": "The least recoil energy that knocks Hf off a surface, as in sputtering and in the ion step of plasma atomic layer etching", "surface": "a rearranged form of bare monoclinic HfO₂(001)", "kick": "It's given to the Hf atom, along the outward normal.", "series": "Other records change the material, its ending, the modifier, its coverage, the kicked atoms or the angle.", "method": "Born–Oppenheimer molecular dynamics in plane-wave PAW DFT, with r²SCAN in VASP, a cutoff of 400 eV and no dipole correction. It has Γ alone, Gaussian smearing of 0.08 eV, whose free energy it follows, and the PAW files Hf_pv and O.", "search": "The kicked atoms are given one common velocity, and the rest start still, at 0 K. Velocity Verlet moves them on VASP's forces, with no thermostat and a time step that keeps each move under about 0.1 Å. As bonds stretch, the electrons are solved again from spin-polarised starts, and a lower state is taken. A trial near the threshold then goes back to about where that state became the lower. The energy that it still gains is added to the outward motion of the kicked atoms and their ligands. A trial ends once the leading atom has turned back, or has come clear, with whatever it carries, by 2.5 Å more than the covalent radii's sum and at least 4 Å, or by 0.8 Å less once it's over the whole slab and pulled by under 0.2 eV/Å. One that does neither in 1.6 ps or 700 steps, or that nears the slab's next image, counts as not leaving. One that is clear counts as leaving if it has energy to spare. That is its kinetic energy along the normal, less the binding that remains and the numerical drift of the total energy, of which a hot molecule, or one with atoms that weren't kicked, is charged only its rise's share. The binding comes from the slab and the fragment calculated apart, each neutral and as it stands. Kicks are tried until one that takes it off and one that doesn't lie within 6%. That assumes that a stronger kick never does less, which can fail where the atom runs into others or can take them with it. Where that seemed likely, a weaker kick was tried too.", "limits": "This is one site and one direction, and counts only the first flight. What leaves is taken to be neutral, and the electrons stay in their lowest state that was found. Their total spin is free to change, which a real flight may be too quick for, and would then cost more. There are no vibrations, which would spread the threshold, and no spin–orbit coupling, which would lower it for a heavy open-shell atom. It isn't the ion energy at which sputtering begins, since an ion passes on only part of its energy, and that has to be turned outwards.", "check_against_measurements": "Three thresholds in r²SCAN were checked against electron-beam damage. A threshold's largest part is the energy to free an atom, which was checked by 24 elements' cohesive energies, without zero-point or spin–orbit terms. In r²SCAN those are a mean of 0.36 eV (6%) off, and the differences between elements 0.51 eV (25%), of which 94% have the right sign. The three thresholds meet the marks that were set beforehand, and those differences miss theirs, of 20%. Neither check has a surface of this sort, so it's unchecked.", "slab": "Hf₃₂O₆₄, over 106 Å². The slab was cut from the bulk crystal, with 4 trilayers, of which the lowest is held. Its back is bare and relaxed. All that, and any count in its name, describes the surface as it was first made. A further search with nothing added, on learned potentials and then in DFT, found a rearranged form, which is the start here. Its energy against the first, in eV a cell, is -0.35 in r²SCAN+rVV10, -0.07 in RPBE and -0.15 in rev-vdW-DF2. Back bonds broken: 2 Hf–O. New ones: 2 Hf–O. A real surface needn't have this form. Its lattice is r²SCAN+rVV10's, from our DFT code. Its free atoms were relaxed in r²SCAN in VASP, to a largest force of 0.04 eV/Å.", "threshold_in_r²SCAN": {"eV": 14.4, "between_eV": [14.28, 15.09], "found": "where the spare energy vanishes, by interpolation", "the_Hf_leaves_just_above_it_as": "HfO₂"}, "the_kicked_atoms": {"about": "In r²SCAN, before the kick. Bonds are judged by distance, up to 1.25 times the covalent radii's sum, but none is counted between a compound's cations, and only one for an H on a non-metal. Bader's charges scatter by about 0.1 e between like atoms.", "kicked_mass_Da": 178.5, "depth_of_the_Hf_under_the_highest_atom_Å": 0.92, "bonds_to_the_rest_Å": {"Hf–O": [1.92, 2.0, 2.04, 2.1, 2.19]}, "in_the_way": "Going straight, a kicked Hf would pass 1.69 Å from O 92. They're 1.92 Å apart at rest, and their covalent radii sum to 2.41. That atom is carried off too.", "Bader_charges_e": {"the_kicked_Hf": 2.56, "mean_of_the_atoms_that_hold_it": {"O": -1.28}}, "the_slab's_gap_on_these_k_points_eV": 4.29}, "frozen_removal_energy": {"about": "The energy to take the kicked atoms far away with every atom frozen, theirs and the slab's, as single points on the r²SCAN structure. The slab and the free atoms are each neutral, and each the lowest that a few starting spins led to. The other methods start from r²SCAN's electronic states, and only rVV10 has long-range dispersion. Nothing relaxes, so it's more than a desorption energy.", "eV": {"r²SCAN": 23.26, "r²SCAN+rVV10": 23.56, "PBEsol": 23.49, "RPBE": 21.19, "HSE06": 23.26}, "the_methods": "agree that it costs energy", "spread_eV": 2.37, "spread_%_of_r²SCAN's": 10.2, "moments_in_r²SCAN_μB": {"free Hf": 2, "the slab that is left": 3.98}}, "trials_in_r²SCAN": [{"kick_eV": 14.28, "outcome": "HfO₂ comes clear, but would fall back", "after_fs": 334, "steps_calculated": 116, "highest_rise_Å": 4.99, "binding_that_remains_eV": 0.32, "spare_eV": -0.13, "drift_of_the_total_energy_%_of_the_kick": 5.1}, {"kick_eV": 15.09, "outcome": "HfO₂ leaves", "after_fs": 236, "steps_calculated": 86, "highest_rise_Å": 4.73, "binding_that_remains_eV": 0.42, "spare_eV": 0.81, "drift_of_the_total_energy_%_of_the_kick": 3.1}, {"kick_eV": 19.72, "outcome": "HfO₂ leaves", "after_fs": 158, "steps_calculated": 70, "highest_rise_Å": 4.92, "kinetic_energy_along_the_normal_eV": 6.39, "binding_that_remains_eV": 0.31, "spare_eV": 5.8, "drift_of_the_total_energy_%_of_the_kick": 1.8}, {"kick_eV": 32.86, "outcome": "HfO₂ leaves", "after_fs": 99, "steps_calculated": 59, "highest_rise_Å": 4.77, "kinetic_energy_along_the_normal_eV": 19.19, "binding_that_remains_eV": 0.17, "spare_eV": 18.75, "drift_of_the_total_energy_%_of_the_kick": 0.9}], "the_slowest_flight_that_left": {"about": "In r²SCAN, after the kick of 15.09 eV. The rise, the kinetic energy and the pull are along the normal, for the centre of mass of the kicked atoms with any ligands that hung on them, less any that have broken away. Their moment is that within the PAW spheres, which hold only part of it.", "columns": ["fs", "rise_Å", "kinetic_energy_eV", "the_cell's_potential_energy_eV", "pull_back_eV_per_Å", "moment_μB"], "rows": [[14.41, 0.57, 12.95, 1.78, 5.34, 0.0], [26.91, 1.01, 10.65, 3.56, 4.86, 0.0], [43.64, 1.55, 8.41, 5.47, 3.36, 0.0], [61.62, 2.06, 6.8, 7.31, 4.11, 0.0], [79.62, 2.51, 4.55, 8.6, 4.69, 0.0], [104.89, 3.02, 3.19, 10.13, 3.99, 0.0], [136.87, 3.54, 2.22, 10.8, 0.98, 0.0], [174.1, 4.03, 1.39, 11.41, -0.39, 0.0], [217.67, 4.53, 1.11, 11.63, -0.98, 0.0]], "hardest_pull_eV_per_Å": 5.57, "at_a_rise_of_Å": 2.37, "as_HfO₂_comes_clear": {"angle_from_the_normal_deg": 23, "kinetic_energy_of_its_sideways_motion_eV": 0.27, "kinetic_energy_of_its_rotation_and_vibration_eV": 0.4, "kinetic_energy_of_the_slab_eV": 1.55, "largest_move_of_an_atom_of_the_slab_Å": 0.47}}, "least_energy_of_a_particle_that_could_give_the_kick": {"about": "By the kinematics of one elastic head-on collision, from the r²SCAN threshold. They hold only for one direct hit from behind the atom, as by an electron that has crossed a thin foil, and aren't thresholds for a plasma's ions.", "an_ion_eV": {"He": 168.0, "Ne": 39.4, "Ar": 24.1, "Kr": 16.6, "Xe": 14.7}, "an_electron_keV": 696.0}, "tests_of_the_method": {"The frozen removal energy in r²SCAN on a shifted 2×2 mesh": {"eV": 23.3, "difference_eV": 0.04, "difference_%": 0.2}}, "structure": {"about": "In Å, with atoms counted from 0.", "cell": [[10.179, 0.0, 0.0], [0.0, 10.368, 0.0], [0.0, 0.0, 24.0]], "symbols": ["O", "O", "O", "O", "O", "O", "O", "O", "Hf", "Hf", "Hf", "Hf", "Hf", "Hf", "Hf", "Hf", "O", "O", "O", "O", "O", "O", "O", "O", "O", "O", "O", "O", "O", "O", "O", "O", "Hf", "Hf", "Hf", "Hf", "Hf", "Hf", "Hf", "Hf", "O", "O", "O", "O", "O", "O", "O", "O", "O", "O", "O", "O", "O", "O", "O", "O", "Hf", "Hf", "Hf", "Hf", "Hf", "Hf", "Hf", "Hf", "O", "O", "O", "O", "O", "O", "O", "O", "O", "O", "O", "O", "O", "O", "O", "O", "Hf", "Hf", "Hf", "Hf", "Hf", "Hf", "Hf", "Hf", "O", "O", "O", "O", "O", "O", "O", "O"], "positions": [[4.043, 3.686, 2.0], [4.043, 8.87, 2.0], [9.132, 3.686, 2.0], [9.132, 8.87, 2.0], [1.29, 1.035, 2.263], [1.29, 6.219, 2.263], [6.38, 1.035, 2.263], [6.38, 6.219, 2.263], [2.806, 4.949, 2.895], [2.806, 10.134, 2.895], [7.896, 4.949, 2.895], [7.896, 10.134, 2.895], [0.106, 2.399, 3.099], [0.106, 7.583, 3.099], [5.196, 2.399, 3.099], [5.196, 7.583, 3.099], [1.55, 3.67, 3.667], [1.55, 8.854, 3.667], [6.64, 3.67, 3.667], [6.64, 8.854, 3.667], [3.633, 1.3, 3.998], [3.633, 6.484, 3.998], [8.723, 1.3, 3.998], [8.723, 6.484, 3.998], [3.912, 3.978, 4.606], [3.924, 9.162, 4.564], [9.001, 3.978, 4.606], [9.013, 9.162, 4.564], [0.869, 1.602, 4.998], [0.864, 6.782, 4.985], [5.958, 1.602, 4.998], [5.954, 6.782, 4.985], [2.46, 2.815, 5.476], [2.488, 7.969, 5.442], [7.55, 2.815, 5.476], [7.578, 7.969, 5.442], [4.746, 0.224, 5.813], [4.756, 5.418, 5.831], [9.835, 0.224, 5.813], [9.846, 5.418, 5.831], [1.223, 4.16, 6.31], [1.236, 9.35, 6.271], [6.313, 4.16, 6.31], [6.325, 9.35, 6.271], [3.172, 1.286, 6.74], [3.181, 6.447, 6.682], [8.262, 1.286, 6.74], [8.27, 6.447, 6.682], [3.55, 3.797, 7.217], [3.622, 9.006, 7.095], [8.64, 3.797, 7.217], [8.712, 9.006, 7.095], [0.409, 0.97, 7.692], [0.482, 6.195, 7.665], [5.498, 0.97, 7.692], [5.572, 6.195, 7.665], [2.058, 4.954, 8.1], [2.088, 10.117, 8.031], [7.147, 4.954, 8.1], [7.177, 10.117, 8.031], [4.263, 2.328, 8.52], [4.441, 7.672, 8.468], [9.352, 2.328, 8.52], [9.53, 7.672, 8.468], [0.648, 3.675, 8.946], [0.976, 8.774, 8.95], [5.738, 3.675, 8.946], [6.066, 8.774, 8.951], [2.6, 1.273, 9.382], [2.944, 6.477, 9.28], [7.69, 1.273, 9.382], [8.033, 6.477, 9.28], [3.003, 3.954, 9.874], [3.402, 9.122, 9.684], [8.092, 3.953, 9.874], [8.492, 9.122, 9.684], [4.97, 1.571, 10.419], [5.27, 6.892, 10.379], [-0.12, 1.571, 10.419], [0.181, 6.892, 10.379], [1.342, 2.935, 10.816], [1.953, 7.867, 10.71], [6.431, 2.935, 10.816], [7.042, 7.867, 10.71], [3.332, 0.435, 11.088], [4.04, 5.427, 10.933], [8.422, 0.435, 11.088], [9.13, 5.427, 10.933], [0.298, 4.252, 11.767], [2.04, 9.466, 11.823], [5.388, 4.252, 11.767], [7.13, 9.466, 11.823], [2.504, 1.904, 12.008], [2.81, 6.518, 11.916], [7.593, 1.904, 12.008], [7.899, 6.518, 11.916]], "held_atoms": [0, 1, 2, 3, 4, 5, 6, 7, 8, 9, 10, 11, 12, 13, 14, 15, 16, 17, 18, 19, 20, 21, 22, 23], "kicked_atoms": [84], "direction_of_the_kick": [0, 0, 1], "moves_of_over_0.2_Å_by_the_end_of_the_trial_at_15.09_eV": {"Hf 57": [0.03, 0.09, 0.18], "Hf 60": [0.11, 0.08, 0.18], "O 64": [-0.05, -0.04, 0.28], "O 65": [-0.17, 0.15, 0.2], "O 66": [-0.03, 0.38, 0.26], "O 72": [-0.05, 0.04, 0.24], "O 73": [-0.17, -0.2, 0.0], "O 76": [0.15, 0.34, -0.02], "O 78": [0.07, -0.18, 0.18], "Hf 80": [0.1, -0.26, -0.06], "Hf 81": [0.05, -0.22, -0.22], "Hf 82": [-0.01, 0.26, 0.26], "Hf 83": [0.15, -0.18, 0.09], "Hf 84": [-0.37, 0.67, 4.73], "Hf 85": [0.0, -0.05, 0.23], "Hf 87": [0.2, -0.26, -0.03], "O 88": [0.21, -0.23, 0.06], "O 89": [2.12, 1.06, 4.76], "O 90": [-0.07, 0.09, 0.46], "O 91": [0.32, -0.21, 0.19], "O 92": [0.14, -1.53, 2.18], "O 95": [0.17, -0.28, 0.01]}}, "run_times": ["r²SCAN relaxation in VASP (96 atoms): 519 s on 16 vCPUs (AMD EPYC).", "single point in VASP (r²SCAN), 8 runs (93 to 96 atoms): 204 to 1,458 s each on 16 vCPUs (AMD EPYC, Intel Xeon).", "single points of a free atom or molecule in VASP, in several spin states (r²SCAN), 5 runs (1 to 3 atoms): 114 to 712 s each on 16 vCPUs (AMD EPYC, Intel Xeon).", "a leg of a r²SCAN trajectory in VASP, 10 runs (96 atoms): 1,591 to 5,364 s each on 16 vCPUs (AMD EPYC, Intel Xeon).", "single points in VASP (r²SCAN, r²SCAN+rVV10, PBEsol, RPBE), 2 runs (95 to 96 atoms): 193 to 1,049 s each on 16 vCPUs (AMD EPYC).", "single points of a free atom or molecule in VASP, in several spin states (r²SCAN, r²SCAN+rVV10, PBEsol, RPBE) (1 atoms): 642 s on 16 vCPUs (AMD EPYC).", "r²SCAN single point in VASP, with Bader's charges by critic2 (96 atoms): 201 s on 16 vCPUs (AMD EPYC).", "single points in VASP (r²SCAN, HSE06), 2 runs (95 to 96 atoms): 909 to 2,358 s each on 16 vCPUs (AMD EPYC, Intel Xeon).", "single points of a free atom or molecule in VASP, in several spin states (r²SCAN, HSE06) (1 atoms): 798 s on 16 vCPUs (Intel Xeon)."]}